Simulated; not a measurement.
{"formula": "Ir5InGa4", "space_group": "P4/mmm", "property": "Mössbauer parameters", "of": {"nucleus": "193Ir"}, "method": {"name": "r²SCAN", "program": "dft", "known_error": "These runs use's own PAW data, which differ from the ground state's."}, "notes": ["Spin–orbit coupling is left out, which can move the gradients at and beside Ir and In. In our tests it moved some heavy elements' by next to nothing, and Bi's in Bi₂Se₃ by over half."], "caution": "Some of these results are doubtful; see the notes after them.", "structure": {"cell": {"a": 2.999, "c": 16.063}, "sites": [["Ir", "1a", 0, 0, 0], ["Ir", "2g", 0, 0, 0.1889], ["Ir", "2g", 0, 0, 0.3789], ["In", "1d", 0.5, 0.5, 0.5], ["Ga", "2h", 0.5, 0.5, 0.096], ["Ga", "2h", 0.5, 0.5, 0.2893]], "relaxed_in": "r²SCAN", "starting_structure": "a calculated one from the Alexandria database"}, "values": {"sites": {"Ir1": {"isomer_shift_mm_per_s": -1.27, "quadrupole_splitting_mm_per_s": 0.23, "Vzz_1e21_V_per_m2": 1.49, "asymmetry": 0, "Vzz_axis": "along c"}, "Ir2": {"isomer_shift_mm_per_s": -1.25, "quadrupole_splitting_mm_per_s": 0.34, "Vzz_1e21_V_per_m2": 2.17, "asymmetry": 0, "Vzz_axis": "along c"}, "Ir3": {"isomer_shift_mm_per_s": -1.23, "quadrupole_splitting_mm_per_s": 1.03, "Vzz_1e21_V_per_m2": 6.68, "asymmetry": 0, "Vzz_axis": "along c"}}, "mean_isomer_shift_mm_per_s": -1.24}, "ground_state": {"method": "r²SCAN", "program": "dft", "energy_above_hull_meV_per_atom": 7, "magnetic_order": "none"}, "notes_on_the_results": {"notes": ["The parameters are for atoms at rest. Velocities are for the γ ray of 73 keV. The splitting has the sign of eQVzz, for the ground level's tabulated quadrupole moment Q of +751 mb (Stone, IAEA, INDC(NDS)-0833, 2021). A site's number counts its element's sites in the structure's order.", "At Ir1, a coarser mesh of k-points changes the quadrupole splitting by 0.02 mm/s.", "At Ir2, a coarser mesh of k-points changes the quadrupole splitting by 0.03 mm/s.", "At Ir3, a coarser mesh of k-points changes the quadrupole splitting by 0.06 mm/s.", "By Löwdin's projections in the DFT code, Ir1's d orbitals hold 8.15 electrons, and dxy + dx²−y² − (dxz + dyz)/2 − dz² is −0.01, with z along the axis of Vzz; Ir2's d orbitals hold 8.15 electrons, and dxy + dx²−y² − (dxz + dyz)/2 − dz² is −0.02, with z along the axis of Vzz; Ir3's d orbitals hold 8.19 electrons, and dxy + dx²−y² − (dxz + dyz)/2 − dz² is −0.09, with z along the axis of Vzz. These counts move charge from anions to cations, so they compare only between sites with like neighbours, and to about 0.03 electron. A positive imbalance makes Vzz more positive, but uneven p orbitals, which aren't counted, often outweigh it.", "The isomer shift is against Ir metal, from the density at the nucleus by a straight line that is fitted to the measured shifts of 7 sites. So few sites make the known error itself unsure, and five of them are complex ions, which we calculated in salts of our own choice."]}, "run_times": {"this_property": ["r²SCAN single point with electric field gradients (10 atoms, 2,888 k-points): 94 s on 4 vCPUs (Intel Xeon).", "r²SCAN single point with electric field gradients on a coarser k-mesh as a check (10 atoms, 1,350 k-points): 30 s on 4 vCPUs (Intel Xeon).", "r²SCAN single point (10 atoms, 576 k-points): 25 s on 4 vCPUs (AMD EPYC).", "Together these used 9.9 vCPU-minutes."]}}